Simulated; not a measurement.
{"formula": "NiCo5O12", "space_group": "P-1", "property": "dielectric response", "method": {"name": "r²SCAN+U+rVV10 (U = 2.4 eV on Ni and 2.3 eV on Co) finite displacements for the vibrations and the Born charges, by forces and Berry phases, and HSE06 perturbation theory for the electronic permittivity, at 0 K, in its magnetic order", "program": "dft", "known_error": "In our tests of this method on magnetic insulators in which HSE06 gave a value, most of them with a U, the electronic permittivity was typically 5% from the measured one (12 crystals, whose mean errors reached 10%), and the static one typically 7% (15, many measured at room temperature, whose mean errors reached 21%), but no tested crystal was made of layers or chains."}, "notes": ["Perturbation theory here doesn't take r²SCAN with spin, so the electronic permittivity is HSE06's, on the same structure.", "The indices and the reflectance, at normal incidence, hold well below the gap and above the vibrations, and the polarisability is by Clausius and Mossotti's relation. A single permittivity is a mean over directions, and the single index and the reflectance follow from the mean electronic permittivity. The principal indices are listed lowest first, and the birefringence is their spread.", "Tensors have x along a and y in the plane of a and b, and a Born tensor is that of the atom at its site's listed position, with a row for each direction of the field. An element's sites are numbered in the structure's order.", "The listed frequencies are harmonic, at Γ and transverse, with each degenerate set given once. Stability away from Γ wasn't calculated.", "The remaining notes are on the crystal's structure and ground state.", "The crystal's structure is within 0.1 Å of space group C2/m.", "In our tests on oxides, the gap in r²SCAN with a U missed measured ones by 0.5 eV on average, and was about as often too wide as too narrow.", "r²SCAN+U+rVV10 can choose the wrong magnetic order, or give one to a crystal that really has none.", "With a U, an order of the d orbitals can distort a crystal far more than it really does."], "caution": "Some of these results are doubtful; see the notes after them.", "structure": {"cell": {"a": 4.837, "b": 4.837, "c": 8.832, "alpha": 79.57, "beta": 84.75, "gamma": 60.48}, "sites": [["Ni", "1a", 0, 0, 0], ["Co", "1g", 0, 0.5, 0.5], ["Co", "2i", 0.3335, 0.3335, 0], ["Co", "2i", 0.3333, 0.8334, 0.5], ["O", "2i", 0.0002, 0.8689, 0.3927], ["O", "2i", 0.0005, 0.7025, 0.8932], ["O", "2i", 0.3302, 0.6339, 0.1076], ["O", "2i", 0.3331, 0.0351, 0.8932], ["O", "2i", 0.333, 0.4645, 0.6074], ["O", "2i", 0.3336, 0.2022, 0.3926]], "relaxed_in": "r²SCAN+U+rVV10 (U = 2.4 eV on Ni and 2.3 eV on Co)", "starting_structure": "a calculated one from the Materials Project"}, "values": {"static_permittivity": 11.8, "electronic_permittivity": 8.36, "ionic_permittivity": 3.45, "refractive_index": 2.89, "principal_refractive_indices": [1.827, 3.284, 3.312], "birefringence": 1.485, "reflectance_below_the_gap": 0.236, "electronic_polarisability_Å3_per_formula_unit": 30.0, "static_permittivity_tensor": [[16.1, 0.3, 0.01], [0.3, 15.8, -0.02], [0.01, -0.02, 3.58]], "electronic_permittivity_tensor": [[10.8, -0.1, 0.01], [-0.1, 10.9, -0.01], [0.01, -0.01, 3.34]], "born_charges_e": [{"site": "Ni", "mean": 3.04, "tensor": [[4.29, 0.04, -0.01], [0.04, 4.25, 0.01], [0.02, -0.03, 0.59]]}, {"site": "Co1", "mean": 3.56, "tensor": [[4.92, 0.24, 0.01], [0.23, 4.68, -0.03], [0.03, -0.03, 1.07]]}, {"site": "Co2", "mean": 3.6, "tensor": [[4.88, 0.04, -0.01], [0.04, 4.83, 0.02], [-0.03, 0.04, 1.08]]}, {"site": "Co3", "mean": 3.56, "tensor": [[4.93, 0.22, 0.01], [0.22, 4.67, -0.03], [0.02, -0.04, 1.07]]}, {"site": "O1", "mean": -1.77, "tensor": [[-2.44, -0.12, 0], [-0.12, -2.32, 0.01], [-0.01, 0.02, -0.53]]}, {"site": "O2", "mean": -1.72, "tensor": [[-2.37, -0.04, 0.04], [0.02, -2.33, 0.01], [0.05, 0.01, -0.45]]}, {"site": "O3", "mean": -1.72, "tensor": [[-2.37, -0.03, 0], [-0.03, -2.34, 0.01], [0, 0, -0.44]]}, {"site": "O4", "mean": -1.72, "tensor": [[-2.34, 0, -0.03], [-0.05, -2.35, -0.03], [-0.04, -0.03, -0.45]]}, {"site": "O5", "mean": -1.77, "tensor": [[-2.44, -0.11, 0], [-0.11, -2.32, 0.01], [-0.01, 0.01, -0.55]]}, {"site": "O6", "mean": -1.77, "tensor": [[-2.44, -0.11, -0.01], [-0.11, -2.32, 0.01], [-0.01, 0.02, -0.55]]}], "infrared_active_frequencies_cm-1": [37, 39, 78, 222, 246, 385, 402, 403, 407, 461, 464, 477, 489, 497, 518, 571, 574, 579, 582, 596, 602, 603, 606, 620, 621, 630, 643], "permittivity_that_each_adds": [0.02, 0.02, 0.0, 0.0, 0.01, 0.0, 0.0, 0.0, 0.0, 0.0, 0.0, 0.0, 0.0, 0.0, 0.01, 0.03, 0.02, 0.12, 0.02, 1.33, 0.92, 0.3, 0.11, 0.01, 0.52, 0.0, 0.01], "other_optical_frequencies_cm-1": [216, 223, 385, 396, 403, 409, 461, 486, 492, 493, 497, 498, 527, 529, 537, 540, 574, 576, 583, 591, 595, 598, 626, 630], "highest_polar_longitudinal_frequency_cm-1": 730}, "ground_state": {"method": "r²SCAN+U+rVV10", "program": "dft", "energy_above_hull_meV_per_atom": 193, "magnetic_order": "antiferromagnetic"}, "notes_on_the_results": {"notes": ["Light that passes straight through the layers has indices of 3.284 and 3.312, which differ by 0.028.", "For a field straight across the layers the static permittivity is 3.58. Of the 3.45 that the ions add to the mean permittivity, 1.33 comes from the vibration at 596 cm⁻¹ (kinetic energy 65% O and 33% Co), 0.92 from that at 602 cm⁻¹ (65% O, 21% Co and 14% Ni) and 0.52 from that at 621 cm⁻¹ (65% O and 34% Co). The lowest vibration that adds 0.1 or more is at 579 cm⁻¹ (82% O and 16% Co), and adds 0.12. The polar vibrations' mean frequency, weighted by what each adds and taken over inverse squares, is 602 cm⁻¹. That leaves out those under 574 cm⁻¹, which together add only 0.10.", "The lowest optical vibration's kinetic energy is 55% Co, 35% O and 11% Ni, and the highest one's 65% O, 20% Ni and 15% Co.", "Where the gap without exact exchange is narrow or closed, as it is here, HSE06's electronic permittivity can be far off.", "The structure's symmetry forbids piezoelectricity.", "For comparison, the crystal was relaxed again and calculated wholly in PBEsol, with a U of 3.32 eV on Co and 6.2 eV on Ni, without dispersion forces. Its volume there is 12.1% larger. Its gap on the k-mesh is then 0.96 eV. That gives a mean electronic permittivity of 8.76 and a static one of 11.5, with the lowest vibration at 12 cm⁻¹. That relaxation, and any run in PBEsol with phonons or Berry phases, count in this record's times, but not in its values.", "The remaining notes are on the crystal's structure and ground state.", "The crystal's relaxation began in space group C2/m with 18 atoms in the primitive cell, and didn't keep that symmetry."]}, "run_times": {"this_property": ["r²SCAN+U+rVV10 finite-difference Γ-point phonons with their ground state (36 atoms, 72 k-points, spin-polarised): 1.7 h on 16 vCPUs (Intel Xeon).", "r²SCAN+U+rVV10 single point with Berry-phase polarisation, 55 runs (36 atoms, 160 k-points, spin-polarised): 89 s to 7.8 min each on 16 vCPUs (Intel Xeon), summing to 4.7 h.", "HSE06 single point (36 atoms, 30 k-points, spin-polarised): 72 min on 16 vCPUs (Intel Xeon).", "HSE06 DFPT permittivity and Born charges with their ground state (36 atoms, 30 k-points, further k-points of its own for the field's response, spin-polarised): 50 min on 32 vCPUs (Intel Xeon).", "PBEsol+U single point, 3 runs (36 atoms, spin-polarised): from 43 s (36 k-points) to 2.2 min (128 k-points) on 4 vCPUs (Intel Xeon), summing to 4.0 min.", "PBEsol+U search for the lowest filling of the orbitals (36 atoms, 12 k-points, spin-polarised, light settings): 2.8 min on 16 vCPUs (AMD EPYC).", "PBEsol+U relaxation, 2 runs (36 atoms, 54 k-points, spin-polarised): 4 s (2 steps) and 8 s (10 steps) on one H100 GPU.", "PBEsol+U relaxation (36 atoms, 96 k-points, spin-polarised, 2 steps): 50 s on 16 vCPUs (Intel Xeon).", "PBEsol+U single point with band energies, 2 runs (36 atoms, 96 k-points, spin-polarised): 57 s (bands at 46 k-points) and 1.7 min (bands at 216 k-points) on 16 vCPUs (AMD EPYC).", "PBEsol+U single point with band energies (36 atoms, 96 k-points, bands at 15 k-points, spin-polarised): 4 s on one H100 GPU.", "PBEsol+U DFPT Γ-point phonons, permittivity and Born charges with their ground state (36 atoms, 72 k-points, further k-points of its own for the field's response, spin-polarised): 2.0 h on 16 vCPUs (Intel Xeon).", "Together these used 182 vCPU-hours and 16 s of an H100."]}}